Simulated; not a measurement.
{"formula": "RbCoCl3", "space_group": "P6_3/mmc", "property": "lattice thermal conductivity", "of": {"temperature_K": 300}, "method": {"name": "the phonons' Boltzmann equation with three-phonon, four-phonon and isotope scattering but none by spins, and wave-like tunnelling between branches, on forces from r²SCAN+U+rVV10", "program": "The DFT code, phono3py 4.13 and FourPhonon 1.3, with our own scripts for the force constants", "known_error": "In our test of r²SCAN near 300 K on 7 crystals with such strongly damped phonons, it was typically a factor of 1.4 from the measured value, and mostly too low. None of those was a metal or a magnet, or held hydrogen."}, "notes": ["Those differ slightly, which adds to the error of any difference between the runs, and can by itself fail a check.", "The crystal is taken as perfectly ordered, and any mixing of its elements on one kind of site, as in a solid solution, would usually lower the conductivity, and greatly if their masses differ widely.", "The conductivity is a mean over directions, for the perfect lattice as it is at 0 K, whether or not that survives to this temperature.", "The force constants were fitted to the forces in 34 randomly displaced supercells, with Born charges found by perturbation theory with PBEsol+U, on the crystal as relaxed in that, with a U of 3.32 eV on Co.", "The strongest bonds set the cubic forces' share, which says little of a loosely held atom.", "The carriers' medians are weighted by the heat that each mode carries, and that of the free path needn't be the product of the other two. These medians follow whichever modes still carry the heat, so more scattering can raise them.", "The carriers' speed along a direction is only its part that way, and the figures that name no direction are of the mean.", "Branches are counted from the lowest at each wavevector.", "The phonons' mesh has 891 wavevectors, and a listed mode's share of the heat is that of all its equivalent wavevectors together. The modes nearest Γ also stand for the longer waves that the mesh misses, so their shares, and those of the lowest frequencies, depend on the mesh. The four-phonon rates are sampled at random, so the lifetime and share of a mode that is scattered mostly that way can be far off.", "Tunnelling between branches is in the conductivity, and is left out of the shares of the heat and of the medians.", "The heat capacity and the diffusivity too are the vibrations' alone.", "Wavevectors q are in the reciprocal axes of the conventional cell.", "The remaining notes are on the crystal's structure and ground state.", "In our tests on five chlorides and bromides, the gap in r²SCAN with a U was up to 1.5 eV too narrow.", "r²SCAN+U+rVV10 can choose the wrong magnetic order, or give one to a crystal that really has none."], "caution": "Some of these results are doubtful; see the notes after them.", "structure": {"cell": {"a": 6.951, "c": 5.897}, "sites": [["Rb", "2c", "1/3", "2/3", 0.25], ["Co", "2a", 0, 0, 0], ["Cl", "6h", 0.8378, 0.6756, 0.25]], "relaxed_in": "r²SCAN+U+rVV10 (U = 2.3 eV on Co)", "starting_structure": "a calculated one from the Materials Project"}, "values": {"conductivity_W_per_m_K": 1.3, "conductivity_by_axis_W_per_m_K": {"a": 0.65, "b": 0.65, "c": 2.6}, "isotopically_pure_conductivity_W_per_m_K": 1.3, "conductivity_in_100_nm_grains_W_per_m_K": 1.2, "conductivity_by_axis_within_one_100_nm_grain_W_per_m_K": {"a": 0.57, "b": 0.57, "c": 2.5}, "frequency_below_which_heat_is_carried_in_100_nm_grains_cm-1": {"50%": 73, "90%": 200}, "percent_of_heat_by_the_lowest_three_branches_in_100_nm_grains": 41, "lattice_thermal_diffusivity_mm2_per_s": 0.82, "isochoric_heat_capacity_MJ_per_m3_K": 1.6, "heat_carriers": {"median_free_path_nm": 5.7, "median_speed_km_per_s": 2.5, "median_lifetime_ps": 2.1, "percent_of_heat_capacity_that_carries_half_the_heat": 3.3}, "heat_carriers_along_the_best_direction": {"median_speed_km_per_s": 2.7, "median_lifetime_ps": 2.0, "percent_of_heat_capacity_that_carries_half_the_heat": 2.7}, "heat_carriers_along_the_worst_direction": {"median_speed_km_per_s": 1.6, "median_lifetime_ps": 3.9, "percent_of_heat_capacity_that_carries_half_the_heat": 0.45}, "frequency_below_which_heat_is_carried_cm-1": {"50%": 57, "90%": 194}, "percent_of_heat_by_frequency_cm-1": {"0 to 25": 20, "25 to 50": 23, "50 to 75": 11, "75 to 100": 10, "100 to 125": 8, "125 to 150": 9, "150 to 175": 5, "175 to 200": 4, "200 to 225": 6, "over 225": 3}, "percent_of_heat_by_branch": {"1": 17, "2": 14, "3": 13, "4": 4, "5": 2, "6": 1, "7 to 30": 48}, "modes_that_carry_the_most_heat": [{"branch": 3, "at": "q = (1/9, 0, 0)", "equivalent_wavevectors": 6, "frequency_cm-1": 22, "speed_km_per_s": 3.5, "lifetime_ps": 16, "percent_of_heat": 3.6}, {"branch": 3, "at": "q = (1/9, 0, 1/11)", "equivalent_wavevectors": 12, "frequency_cm-1": 24, "speed_km_per_s": 3.0, "lifetime_ps": 7.9, "percent_of_heat": 2.3}, {"branch": 2, "at": "q = (1/9, 1/9, 1/11)", "equivalent_wavevectors": 12, "frequency_cm-1": 23, "speed_km_per_s": 3.4, "lifetime_ps": 7.8, "percent_of_heat": 2.3}, {"branch": 2, "at": "q = (1/9, 0, 1/11)", "equivalent_wavevectors": 12, "frequency_cm-1": 20, "speed_km_per_s": 2.3, "lifetime_ps": 13, "percent_of_heat": 2.2}, {"branch": 1, "at": "q = (2/9, 1/9, 1/11)", "equivalent_wavevectors": 24, "frequency_cm-1": 26, "speed_km_per_s": 3.5, "lifetime_ps": 3.8, "percent_of_heat": 2.2}, {"branch": 2, "at": "q = (1/9, 0, 0)", "equivalent_wavevectors": 6, "frequency_cm-1": 13, "speed_km_per_s": 2.0, "lifetime_ps": 27, "percent_of_heat": 2.0}, {"branch": 1, "at": "q = (2/9, 0, 1/11)", "equivalent_wavevectors": 12, "frequency_cm-1": 24, "speed_km_per_s": 3.4, "lifetime_ps": 5.5, "percent_of_heat": 1.6}, {"branch": 1, "at": "q = (1/3, 1/9, 1/11)", "equivalent_wavevectors": 24, "frequency_cm-1": 28, "speed_km_per_s": 3.8, "lifetime_ps": 2.4, "percent_of_heat": 1.6}], "heat_capacity_weighted_anharmonic_linewidth_percent_of_frequency": 6.6, "cubic_forces_at_classical_thermal_displacements_percent_of_harmonic": 26, "four_phonon_percent_of_heat_carrying_phonons_scattering": 20, "tunnelling_percent_of_conductivity": 15}, "ground_state": {"method": "r²SCAN+U+rVV10", "program": "dft", "energy_above_hull_meV_per_atom": 0, "magnetic_order": "antiferromagnetic"}, "notes_on_the_results": {"notes": ["The forces are those of the antiferromagnetic state that was calculated, at 0 K. Its spins or orbitals then have less symmetry than the crystal, so the fit averages the force constants over their domains, and misses the harmonic forces by 5.0%. Heat that the spins carry is left out, and so is their scattering of phonons. That scattering would lower the lattice's part, above all where the spins are disordered. In our test at 300 K, MnF₂, MnO and MnTe, and NiO and Fe₂O₃ with a U, came out at 0.7 to 1.4 times their measured conductivities, but Cr₂O₃ at 3.4 times.", "The conductivity would be 27% higher without four-phonon scattering, and 2% lower in the relaxation-time approximation.", "Our own correction for the longest sound waves, which phono3py's mesh samples poorly, gives 5% of the conductivity.", "The grains' walls are taken to scatter every phonon. The conductivity in grains includes 0.19 W/(m K) of tunnelling, which was calculated again with the walls' scattering added to the modes' widths. The values by axis within one grain include tunnelling.", "Tunnelling isn't calculated again for the mean values without four-phonon scattering and with one isotope of each element, but is held at 0.19 W/(m K).", "By the fitted force constants, the lowest optical mode at Γ is 49 cm⁻¹, moving the atoms mostly along c, with 100% of its kinetic energy on Rb; and the lowest mode of the waves that double the cell, at M, is 14 cm⁻¹, moving the atoms mostly along c, with 61% of its kinetic energy on Cl and 34% on Co. Under 40 cm⁻¹ the fit can be off by tens of cm⁻¹, and can hide a weak instability. A mode can be low because its atoms are heavy, so these shares needn't show which atom is held most loosely.", "At 300 K its phonons are strongly damped. Heat then also shifts their frequencies, which is left out, and can change the value by a third or more.", "In its harmonic spectrum, by frozen waves, a mode at Γ or on the zone's boundary is too soft, beside the calculation's noise, to be sure of its frequency or that it's real."]}, "run_times": {"this_property": ["Drawing of randomly displaced supercells: 2 s on 4 vCPUs (AMD EPYC).", "r²SCAN+U+rVV10 single point, with its SCF unconverged, 10 runs (spin-polarised): from 14 min (100 atoms, 2 k-points) to 50 min (100 atoms, 6 k-points) on 16 vCPUs (AMD EPYC), summing to 4.0 h.", "r²SCAN+U+rVV10 single point, 10 runs (spin-polarised): from 33 min (100 atoms, 2 k-points) to 80 min (100 atoms, 6 k-points) on 32 vCPUs, summing to 7.8 h.", "r²SCAN+U+rVV10 single point, 11 runs (spin-polarised): from 14 min (60 atoms, 2 k-points) to 44 min (80 atoms, 2 k-points) on 16 vCPUs, summing to 5.2 h.", "r²SCAN+U+rVV10 single point, 2 runs (spin-polarised): 4.0 min (100 atoms, 2 k-points) and 4.5 min (60 atoms, 2×2×2 k-mesh) on 16 vCPUs (AMD EPYC).", "r²SCAN+U+rVV10 single point, 15 runs (spin-polarised): from 2.0 min (80 atoms, 2 k-points) to 6.7 min (100 atoms, 3 k-points) on 16 vCPUs (AMD EPYC), summing to 53 min.", "PBEsol+U single point, 4 runs (20 atoms, spin-polarised): from 13 s (12 k-points, light settings) to 29 s (24 k-points) on 4 vCPUs (AMD EPYC), summing to 80 s.", "PBEsol+U single point (20 atoms, 80 k-points, spin-polarised): 18 s on 16 vCPUs (AMD EPYC).", "PBEsol+U search for the lowest filling of the orbitals, 2 runs (20 atoms, 8 k-points, spin-polarised, light settings): 19 to 93 s each on 4 vCPUs (AMD EPYC).", "PBEsol+U relaxation (20 atoms, 24 k-points, spin-polarised, 5 steps): 13 s on 16 vCPUs (AMD EPYC).", "PBEsol+U single point with band energies, 2 runs (20 atoms, 80 k-points, spin-polarised): 16 s (bands at 17 k-points) and 26 s (bands at 59 k-points) on 16 vCPUs (AMD EPYC).", "PBEsol+U DFPT permittivity and Born charges with their ground state (20 atoms, 36 k-points, 144-point k-mesh for the field's response in a reduced basis, spin-polarised): 3.3 min on 16 vCPUs (AMD EPYC).", "phono3py and FourPhonon, phonon Boltzmann transport with three-phonon scattering and randomly sampled four-phonon processes, after a fit of force constants to given forces (10 atoms, 891 three-phonon q-points): 2.5 min on 16 vCPUs (AMD EPYC).", "Together these used 416 vCPU-hours."]}}